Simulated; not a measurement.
{"formula": "Li4Ge3SiO10", "space_group": "P1", "property": "effective masses", "method": {"name": "r²SCAN without spin–orbit coupling or phonons, as the bare bands' conductivity masses, averaged over each edge's carriers at 300 K", "program": "The DFT code and BoltzTraP2 26.3.1", "known_error": "We have no test on bands as narrow as its holes', whose masses depend strongly on the functional, and whose real carriers often hop as small polarons, while in our tests the electrons' masses of 12 semiconductors were 8% off HSE06's."}, "notes": ["A carrier's mass is the harmonic mean over directions.", "The distance to the next band is the least at one k-point, among the states within 0.1 eV of the edge.", "The remaining notes are on the crystal's structure and ground state.", "The gap in r²SCAN is typically 20 to 30% too narrow, by our tests."], "values": {"electron_mass_mₑ": 0.58, "electron_masses_by_direction_mₑ": {"at 2° from a": 0.53, "at 19° from [1−1−1]": 0.58, "at 24° from the normal to the ac plane": 0.64}, "electron_density_of_states_mass_mₑ": 0.57, "effective_density_of_conduction_states_at_300_K_per_cm3": 1.1e+19, "conduction_bottom_at": "Γ", "distance_to_the_next_conduction_band_eV": 1.98, "hole_mass_mₑ": 10, "hole_masses_by_direction_mₑ": {"at 18° from the normal to the bc plane": 6.6, "at 18° from c": 8.0, "at 6° from b": 43}, "hole_density_of_states_mass_mₑ": 10, "effective_density_of_valence_states_at_300_K_per_cm3": 8e+20, "valence_top_at": "Γ", "distance_to_the_next_valence_band_eV": 0.01}, "structure": {"cell": {"a": 4.926, "b": 6.007, "c": 7.911, "alpha": 89.57, "beta": 72.11, "gamma": 89.92}, "sites": [["Li", "1a", 0, 0, 0], ["Li", "1a", 0.1092, 0.7079, 0.7738], ["Li", "1a", 0.4979, 0.703, 0.005], ["Li", "1a", 0.6097, 0.0005, 0.7787], ["Ge", "1a", 0.4052, 0.1905, 0.1867], ["Ge", "1a", 0.687, 0.5052, 0.6057], ["Ge", "1a", 0.9085, 0.5094, 0.1785], ["Si", "1a", 0.1875, 0.1961, 0.6072], ["O", "1a", 0.015, 0.0199, 0.7496], ["O", "1a", 0.0257, 0.4429, 0.6316], ["O", "1a", 0.2304, 0.1101, 0.4058], ["O", "1a", 0.2738, 0.4606, 0.1562], ["O", "1a", 0.3721, 0.0074, 0.032], ["O", "1a", 0.5027, 0.245, 0.6341], ["O", "1a", 0.5086, 0.6931, 0.7585], ["O", "1a", 0.7285, 0.6058, 0.3916], ["O", "1a", 0.7736, 0.2384, 0.1572], ["O", "1a", 0.8772, 0.6923, 0.0213]], "relaxed_in": "r²SCAN", "starting_structure": "a calculated one from the Alexandria database"}, "ground_state": {"method": "r²SCAN", "program": "dft", "energy_above_hull_meV_per_atom": 17, "magnetic_order": "none"}, "run_times": {"this_property": ["r²SCAN single point with band energies, 5 runs (18 atoms, 48 k-points): from 17 s (bands at 295 k-points) to 37 s (bands at 320 k-points) on 16 vCPUs, summing to 1.9 min.", "BoltzTraP2, band interpolation and Boltzmann transport (18 atoms, 6 bands, 669 irreducible k-points): 11 s on 4 vCPUs (Intel Xeon).", "Together these used 31 vCPU-minutes."]}}